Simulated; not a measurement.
{"material": "amorphous Be₀.₈Al₀.₂O₁.₁ on InGaAs₂", "family": "amorphous insulators on silicon, germanium and other cubic channels", "design": {"channel": "InGaAs2", "host": "Be", "guest": "Al", "share": 0.2, "nitrogen": 0}, "what": "one cell of amorphous Be₀.₈Al₀.₂O₁.₁", "formula": "Al14Be56O77", "method": "Quenched from the melt with the learned potential PET-MAD, which also gave the vibrations, and relaxed with its cell in r²SCAN (our DFT code). The gap with vibrations is from one snapshot, so its difference from the gap at rest is noisy. A gap is at Γ. It passes over one filled level for every 20 anions, and up to as many empty ones that are spread over fewer than ten atoms. The optical permittivity is from r²SCAN in VASP.", "check_against_measurements": {"summary": "This method failed its check, against internal photoemission from one group on 12 channels and photoemission from seven groups on silicon. Between channels, a change in the insulator's conduction edge over the channel's valence edge was 0.68 eV off (root mean square), where 0.5 was allowed and predicting no change gives 0.70. A change of insulator was 0.69 eV off for electrons, against 0.64, and 0.87 for holes, against 0.92. Without silica, both were about twice as far off as predicting no change. Against internal photoemission, the conduction edges of insulators other than silica lay 0.5 eV too low on silicon, on average, and 0.5 eV too high on germanium. Barriers for holes were 0.7 eV too high on average, and Al₂O₃'s and HfO₂'s on silicon 0.9 to 2.3 eV too high. Nine of the alloy channels weren't compared, SiGe among them. The channel's gap, which the barrier for electrons subtracts, is unchecked, as are the density, the permittivity and the bonds.", "properties": {}}, "caveats": ["By our own rule, a cell is partly crystallised if its cations' strongest Bragg peak is over half a perfect crystal's. Glassy ones have 0.15 to 0.4 of it, and some lie between.", "The hybrid's gaps of these glasses can miss those of real films by about 2 eV either way. Silica's is 9.9 eV against a measured 8.9 (Afanas'ev and Stesmans, 2000)."], "quench_ps": 15.0, "partly_crystallised": false, "density_g_cm3": 2.439, "optical_permittivity_zz": 2.603, "gap_ev": {"r2scan": 5.133, "hse06": 6.261, "dielectric_dependent_pbe0": 8.347, "dielectric_dependent_pbe0_with_vibrations": 8.15}, "cations": {"Al": {"anions_around": 4.429, "median_bond_angstrom": 1.784}, "Be": {"anions_around": 3.375, "median_bond_angstrom": 1.578}}, "largest_force_left_ev_angstrom": 0.035, "structure_from_learned_potential": {"lattice_angstrom": [[11.3, 0.0, 0.0], [0.0, 11.3, 0.0], [0.0, 0.0, 11.3]], "sites_fractional": [["O", 0.937, 0.7652, 0.1216], ["O", 0.0842, 0.9114, 0.6505], ["Be", 0.1584, 0.9444, 0.2915], ["O", 0.9731, 0.4884, 0.987], ["Be", 0.0768, 0.568, 0.9251], ["O", 0.7533, 0.462, 0.9366], ["Be", 0.2371, 0.4312, 0.358], ["Al", 0.243, 0.582, 0.1453], ["Be", 0.3261, 0.6058, 0.9175], ["O", 0.5332, 0.6815, 0.456], ["Be", 0.1239, 0.8055, 0.9271], ["O", 0.1961, 0.2964, 0.9223], ["Al", 0.6166, 0.9225, 0.3893], ["O", 0.552, 0.351, 0.9133], ["Be", 0.0392, 0.4544, 0.0976], ["Al", 0.2517, 0.1659, 0.8433], ["O", 0.711, 0.0214, 0.3155], ["O", 0.7178, 0.4135, 0.164], ["O", 0.4612, 0.4615, 0.4268], ["Be", 0.2664, 0.3324, 0.5764], ["O", 0.6518, 0.487, 0.7327], ["Be", 0.5266, 0.1446, 0.0911], ["Be", 0.7622, 0.2042, 0.4808], ["O", 0.4327, 0.5777, 0.6346], ["Be", 0.8802, 0.4556, 0.8957], ["Be", 0.6737, 0.6929, 0.9365], ["O", 0.7227, 0.984, 0.8628], ["Al", 0.7169, 0.0519, 0.1651], ["Al", 0.9406, 0.9081, 0.1833], ["O", 0.0682, 0.9284, 0.895], ["Be", 0.614, 0.7486, 0.5427], ["O", 0.2503, 0.2197, 0.6641], ["Al", 0.065, 0.4447, 0.6868], ["O", 0.0318, 0.1436, 0.004], ["O", 0.0343, 0.2949, 0.6466], ["O", 0.075, 0.5604, 0.1809], ["Be", 0.3692, 0.0065, 0.2044], ["Be", 0.4272, 0.3589, 0.8656], ["Be", 0.6214, 0.6255, 0.7306], ["O", 0.862, 0.025, 0.1162], ["Be", 0.7799, 0.8013, 0.6054], ["O", 0.0891, 0.9595, 0.1704], ["Be", 0.994, 0.1378, 0.8613], ["O", 0.7958, 0.7601, 0.924], ["O", 0.1015, 0.1171, 0.7802], ["O", 0.4631, 0.1022, 0.6339], ["O", 0.11, 0.1074, 0.5186], ["O", 0.2877, 0.9597, 0.5337], ["Be", 0.5116, 0.629, 0.0996], ["O", 0.3509, 0.4652, 0.8345], ["Be", 0.3195, 0.7893, 0.1055], ["O", 0.4601, 0.8958, 0.898], ["Be", 0.9188, 0.7361, 0.9827], ["Be", 0.5392, 0.8754, 0.1673], ["O", 0.4858, 0.9948, 0.4228], ["Al", 0.8586, 0.397, 0.4438], ["Be", 0.7936, 0.3196, 0.235], ["Be", 0.4622, 0.2214, 0.2772], ["O", 0.6533, 0.1891, 0.1354], ["O", 0.4437, 0.8265, 0.6695], ["Be", 0.4537, 0.3387, 0.4837], ["Be", 0.3504, 0.984, 0.4188], ["O", 0.4071, 0.8872, 0.1493], ["O", 0.415, 0.3434, 0.6143], ["O", 0.1184, 0.496, 0.8167], ["O", 0.3824, 0.6564, 0.0537], ["Be", 0.5437, 0.2126, 0.867], ["O", 0.9047, 0.9036, 0.3338], ["O", 0.8923, 0.2459, 0.1801], ["Be", 0.8298, 0.0072, 0.3838], ["Be", 0.1152, 0.2628, 0.0256], ["O", 0.8775, 0.1766, 0.8007], ["Al", 0.5859, 0.975, 0.9404], ["O", 0.267, 0.0705, 0.9772], ["O", 0.9196, 0.766, 0.5349], ["O", 0.5869, 0.8163, 0.279], ["Al", 0.3428, 0.7053, 0.6568], ["O", 0.0137, 0.686, 0.3392], ["O", 0.5775, 0.6991, 0.8382], ["Be", 0.5981, 0.1414, 0.6524], ["Be", 0.1488, 0.9587, 0.5341], ["Be", 0.3609, 0.4676, 0.6849], ["Be", 0.9052, 0.2791, 0.699], ["Al", 0.1816, 0.7143, 0.3819], ["O", 0.6882, 0.8606, 0.5086], ["O", 0.0391, 0.7018, 0.925], ["Be", 0.6212, 0.3207, 0.1539], ["O", 0.5117, 0.6007, 0.2337], ["O", 0.647, 0.1455, 0.5289], ["O", 0.2351, 0.8479, 0.0029], ["O", 0.2383, 0.3171, 0.4366], ["Al", 0.7795, 0.4548, 0.654], ["Be", 0.9656, 0.8494, 0.6446], ["O", 0.0908, 0.3355, 0.1366], ["O", 0.1683, 0.5436, 0.3983], ["O", 0.3005, 0.4668, 0.2385], ["Be", 0.7941, 0.8672, 0.833], ["O", 0.2116, 0.543, 0.9942], ["O", 0.0369, 0.564, 0.5882], ["O", 0.4629, 0.2252, 0.4113], ["O", 0.762, 0.303, 0.3692], ["Be", 0.1273, 0.9745, 0.7693], ["Be", 0.5182, 0.1194, 0.4813], ["Be", 0.7105, 0.5013, 0.06], ["O", 0.2422, 0.7207, 0.2301], ["Be", 0.1712, 0.5649, 0.5425], ["O", 0.8496, 0.8626, 0.7111], ["Be", 0.9758, 0.8086, 0.4087], ["Be", 0.5461, 0.6961, 0.3226], ["Be", 0.3892, 0.2198, 0.6788], ["O", 0.6431, 0.1804, 0.771], ["O", 0.4419, 0.1182, 0.1917], ["Be", 0.0469, 0.5357, 0.3243], ["Be", 0.3267, 0.9479, 0.9151], ["Be", 0.0061, 0.6787, 0.2003], ["Be", 0.1175, 0.181, 0.6497], ["O", 0.8145, 0.3128, 0.5837], ["O", 0.8257, 0.53, 0.5221], ["O", 0.4992, 0.3366, 0.2076], ["Be", 0.0093, 0.2947, 0.2475], ["Be", 0.9273, 0.626, 0.5426], ["Be", 0.9967, 0.1335, 0.4407], ["Be", 0.7551, 0.1123, 0.8107], ["O", 0.2407, 0.6932, 0.5351], ["O", 0.2775, 0.0032, 0.3054], ["Be", 0.4611, 0.7792, 0.8188], ["O", 0.8969, 0.429, 0.7571], ["Be", 0.477, 0.5701, 0.5071], ["O", 0.3311, 0.7015, 0.8152], ["Al", 0.4522, 0.4663, 0.2731], ["O", 0.6278, 0.9453, 0.0907], ["O", 0.8686, 0.1072, 0.463], ["Be", 0.2175, 0.4329, 0.8886], ["O", 0.6362, 0.6192, 0.0471], ["Al", 0.1384, 0.9957, 0.0214], ["O", 0.2264, 0.4593, 0.6213], ["Be", 0.6477, 0.4289, 0.8593], ["O", 0.2804, 0.9876, 0.7799], ["Al", 0.3781, 0.9684, 0.6581], ["O", 0.9695, 0.4208, 0.3373], ["O", 0.1177, 0.8682, 0.4053], ["O", 0.692, 0.6934, 0.6376], ["Be", 0.929, 0.1463, 0.1004], ["O", 0.0566, 0.1989, 0.3369], ["O", 0.4022, 0.229, 0.8199], ["O", 0.5307, 0.1158, 0.9625], ["Be", 0.1614, 0.2063, 0.4211]]}, "structure_after_r2scan": {"lattice_angstrom": [[11.509, -0.037, 0.038], [-0.037, 11.174, 0.044], [0.038, 0.044, 11.192]], "sites_fractional": [["O", 0.9369, 0.7645, 0.1215], ["O", 0.0891, 0.9079, 0.6545], ["Be", 0.158, 0.9484, 0.2924], ["O", 0.9708, 0.4854, 0.9883], ["Be", 0.0745, 0.5663, 0.9239], ["O", 0.7523, 0.4618, 0.9363], ["Be", 0.2356, 0.4283, 0.3564], ["Al", 0.2412, 0.5799, 0.1439], ["Be", 0.3243, 0.6057, 0.9159], ["O", 0.5558, 0.6684, 0.4555], ["Be", 0.1235, 0.8031, 0.9297], ["O", 0.1965, 0.2959, 0.9236], ["Al", 0.616, 0.9224, 0.3909], ["O", 0.5478, 0.357, 0.9123], ["Be", 0.0383, 0.4535, 0.0986], ["Al", 0.2509, 0.1648, 0.844], ["O", 0.7122, 0.02, 0.3157], ["O", 0.7177, 0.4154, 0.166], ["O", 0.4562, 0.4605, 0.4246], ["Be", 0.2633, 0.3306, 0.5763], ["O", 0.6538, 0.4902, 0.7312], ["Be", 0.5301, 0.1456, 0.0917], ["Be", 0.7613, 0.2013, 0.4814], ["O", 0.4286, 0.5789, 0.6307], ["Be", 0.8785, 0.4547, 0.8967], ["Be", 0.6739, 0.6977, 0.9372], ["O", 0.7174, 0.9854, 0.8598], ["Al", 0.7173, 0.05, 0.1635], ["Al", 0.9399, 0.9088, 0.1835], ["O", 0.0691, 0.9273, 0.899], ["Be", 0.6396, 0.7372, 0.5337], ["O", 0.2484, 0.2176, 0.6665], ["Al", 0.0625, 0.4447, 0.6852], ["O", 0.0309, 0.1441, 0.0045], ["O", 0.032, 0.2938, 0.6461], ["O", 0.0753, 0.5609, 0.1807], ["Be", 0.3689, 0.0054, 0.1999], ["Be", 0.4239, 0.3612, 0.8671], ["Be", 0.6315, 0.6315, 0.733], ["O", 0.8606, 0.0243, 0.1142], ["Be", 0.7899, 0.8081, 0.606], ["O", 0.0868, 0.96, 0.1727], ["Be", 0.9923, 0.1375, 0.8621], ["O", 0.7967, 0.7614, 0.9236], ["O", 0.0993, 0.1165, 0.7823], ["O", 0.4626, 0.1048, 0.6356], ["O", 0.1065, 0.1051, 0.5212], ["O", 0.2874, 0.9644, 0.5341], ["Be", 0.5085, 0.6282, 0.096], ["O", 0.347, 0.4663, 0.8343], ["Be", 0.3185, 0.7874, 0.1071], ["O", 0.4569, 0.8984, 0.897], ["Be", 0.9186, 0.7365, 0.9812], ["Be", 0.5377, 0.8748, 0.1671], ["O", 0.4857, 0.9914, 0.425], ["Al", 0.8584, 0.3964, 0.4431], ["Be", 0.7938, 0.3189, 0.2337], ["Be", 0.4615, 0.2197, 0.2769], ["O", 0.6546, 0.1894, 0.1364], ["O", 0.4408, 0.8299, 0.6689], ["Be", 0.4489, 0.3372, 0.4831], ["Be", 0.3513, 0.9844, 0.4175], ["O", 0.4081, 0.8846, 0.1475], ["O", 0.4106, 0.3442, 0.6143], ["O", 0.116, 0.4933, 0.8159], ["O", 0.3811, 0.6513, 0.0512], ["Be", 0.5423, 0.2171, 0.8664], ["O", 0.906, 0.9039, 0.3354], ["O", 0.892, 0.2476, 0.1782], ["Be", 0.8265, 0.002, 0.3882], ["Be", 0.1153, 0.2618, 0.0269], ["O", 0.8764, 0.1761, 0.802], ["Al", 0.5824, 0.9759, 0.9382], ["O", 0.2658, 0.0703, 0.9827], ["O", 0.924, 0.7691, 0.5382], ["O", 0.5859, 0.8161, 0.2797], ["Al", 0.3426, 0.7075, 0.6539], ["O", 0.0157, 0.6865, 0.3408], ["O", 0.5807, 0.7064, 0.8362], ["Be", 0.5964, 0.1439, 0.6534], ["Be", 0.1508, 0.9582, 0.536], ["Be", 0.3568, 0.4688, 0.6832], ["Be", 0.904, 0.2787, 0.6986], ["Al", 0.1815, 0.7152, 0.3803], ["O", 0.6993, 0.8592, 0.503], ["O", 0.0368, 0.7008, 0.9229], ["Be", 0.6224, 0.3214, 0.1577], ["O", 0.5088, 0.6009, 0.2316], ["O", 0.6453, 0.1435, 0.5287], ["O", 0.2342, 0.8447, 0.0044], ["O", 0.2355, 0.3128, 0.436], ["Al", 0.7816, 0.4585, 0.6541], ["Be", 0.97, 0.8512, 0.6488], ["O", 0.0909, 0.3347, 0.1387], ["O", 0.1688, 0.542, 0.3963], ["O", 0.2996, 0.4634, 0.2359], ["Be", 0.7933, 0.8715, 0.8327], ["O", 0.2073, 0.5443, 0.9929], ["O", 0.0392, 0.5653, 0.5852], ["O", 0.461, 0.2227, 0.4121], ["O", 0.7634, 0.3014, 0.3691], ["Be", 0.1272, 0.9743, 0.7724], ["Be", 0.5173, 0.1176, 0.4833], ["Be", 0.7088, 0.5029, 0.0601], ["O", 0.2426, 0.72, 0.2285], ["Be", 0.1722, 0.5646, 0.541], ["O", 0.8546, 0.8729, 0.7122], ["Be", 0.9794, 0.8113, 0.4102], ["Be", 0.5539, 0.6912, 0.3209], ["Be", 0.3868, 0.2206, 0.6804], ["O", 0.6431, 0.187, 0.7706], ["O", 0.4449, 0.116, 0.1914], ["Be", 0.0485, 0.534, 0.3253], ["Be", 0.3249, 0.9465, 0.9182], ["Be", 0.0067, 0.6789, 0.2004], ["Be", 0.1156, 0.1802, 0.6514], ["O", 0.8142, 0.3134, 0.5851], ["O", 0.8301, 0.5323, 0.5196], ["O", 0.4998, 0.3362, 0.2062], ["Be", 0.0074, 0.2932, 0.2484], ["Be", 0.9314, 0.6277, 0.5407], ["Be", 0.9932, 0.1292, 0.4441], ["Be", 0.7527, 0.1156, 0.8102], ["O", 0.2416, 0.6945, 0.5322], ["O", 0.2788, 0.0024, 0.3027], ["Be", 0.4603, 0.7816, 0.8158], ["O", 0.8969, 0.4323, 0.7568], ["Be", 0.4816, 0.5666, 0.507], ["O", 0.3317, 0.7026, 0.8138], ["Al", 0.448, 0.4655, 0.2701], ["O", 0.6259, 0.9452, 0.0892], ["O", 0.8665, 0.1037, 0.4676], ["Be", 0.215, 0.4329, 0.8878], ["O", 0.6333, 0.62, 0.0457], ["Al", 0.1378, 0.9956, 0.0242], ["O", 0.2244, 0.4582, 0.6203], ["Be", 0.6469, 0.4312, 0.8591], ["O", 0.2787, 0.9913, 0.7827], ["Al", 0.3756, 0.9712, 0.6598], ["O", 0.9702, 0.4193, 0.3381], ["O", 0.1183, 0.8705, 0.4065], ["O", 0.7082, 0.6951, 0.641], ["Be", 0.9278, 0.1468, 0.0988], ["O", 0.0527, 0.1942, 0.3371], ["O", 0.4007, 0.2299, 0.8216], ["O", 0.5317, 0.1186, 0.9622], ["Be", 0.1558, 0.2035, 0.4214]]}, "run_times": ["r²SCAN and HSE06 on the channel's crystal in our DFT code (8 atoms): 279 s on 16 vCPUs (AMD EPYC).", "melt, quench and vibrations of the glass with PET-MAD, 6 runs (147 atoms): 2,526 to 6,368 s each on 4 vCPUs (AMD EPYC).", "r²SCAN relaxation of the glass in our DFT code, 6 runs (147 atoms): 114 to 233 s each on 16 vCPUs (AMD EPYC).", "levels of the glass in our DFT code, once with HSE06 and twice with dielectric-dependent PBE0, 6 runs (147 atoms): 139 to 283 s each on 16 vCPUs (AMD EPYC, Intel Xeon).", "melt and quench of the insulator on the channel with PET-MAD, 10 runs (289 atoms): 816 to 2,009 s each on 16 vCPUs (AMD EPYC, Intel Xeon).", "r²SCAN relaxation of the stack in our DFT code, 10 runs (289 atoms): 295 to 456 s each on 16 vCPUs (Intel Xeon)."]}